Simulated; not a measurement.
{"conductor": "Ru (hcp)", "space_group": "P6_3/mmc (194)", "shape": "a free-standing (11-20) film", "atoms_in_the_bare_cut's_repeat": "Ru18", "nominal_thickness_nm_at_r²SCAN's_lattice": 1.22, "series": ["The (11-20) films of Ru (hcp)", "Conductors' bare films of about 1.15 nm in thickness"], "about": "The ballistic conductance counts the channels that are open along the current, with the atoms at rest. It's the most that this perfect periodic structure could pass, with ideal contacts, and isn't a resistivity: a real line conducts far less once it's longer than a mean free path, and roughness can scatter its surface's states most.", "method": "Plane-wave PAW DFT in VASP, in r²SCAN, PBEsol, RPBE and PBEsol+SOC, at 450 eV, with the datasets Ru_pv, about 15 Å of vacuum and no dipole correction. The structure is r²SCAN's, and in PBEsol and RPBE it's scaled evenly to that method's own bulk volume, without being relaxed again. PBEsol+SOC adds spin–orbit coupling to PBEsol's converged potential, without further self-consistency. The self-consistent run, which gives the work function, has a Gaussian smearing of 0.06 eV, and k-points that span 60 Å or more. In its fixed potential we took the bands and their slopes at 110 k-points in r²SCAN. Our own script then continued each level linearly across its cell of that mesh, found the chemical potential at 300 K, and averaged the number of open channels over the electrons' energies. The bulk's values are calculated likewise, along the same direction. The nominal thickness is that of a layer that holds the conductor's atoms at the bulk's mean volume for an atom. The excess energy is at 0 K, over as much of the bulk crystal as its atoms make. 1 fΩ m² is 10⁻¹⁵ Ω m², and one quantum is 77.5 µS.", "structure_found_by": "It's a flat cut through the crystal. It keeps r²SCAN's bulk lattice along its plane, in the shortest repeat. PBEsol relaxed all its atoms, both as cut and from a shaken start with no symmetry. The shaken one ended no lower, to within 7 meV, so r²SCAN then relaxed the other. Longer repeats and other packings weren't searched, so it needn't be the lowest form, and a real film might reconstruct or break up. r²SCAN's relaxation has 0.1 eV of smearing, and k-points that span 40 Å or more. With those it also tried a start with parallel moments and one with mixed signs. The cell is 0.195 eV lower with moments, so it was relaxed again with them, and the other methods start from those. Each method's final run also started from larger moments, whose state is taken, with no further relaxation, if it's over 3 meV lower. Another magnetic order may be lower still.", "tests": "Our sums gave free electrons' exact conductance within 1% in one, two and three dimensions, but they can miscount at a node or a small gap, usually upwards, unless the mesh there is very fine. Several metals' bulk conductances are within about 1% of those that a second code, our DFT code, gave by another method, and CoSi's and CuAl2's within 3%. A finer mesh moved most tested bulks' by at most about 1%. In seven films, of Cu, Ru, Mo, NiAl, MoP, CoSi and NbAs, a cutoff of 600 eV, 5 Å more vacuum, denser k-points or a finer mesh for the bands moved r²SCAN's conductance by at most 1.1%, its excess energy by 0.4% and its work function by 0.03 eV (0.7%). ", "lab_check": "The conductance hasn't been checked against measurements. The work functions missed our check, on 24 clean faces of ten elements, in films of 1.5 nm or more, against Derry, Kern and Worth's recommended values (as arXiv:1902.07811 quotes them). On average r²SCAN's were 0.28 eV (5.9%) off, PBEsol's 0.20 eV (4.2%) and RPBE's 0.41 eV (8.7%), mostly too low, where our mark was 5%. Their changes between faces were 38 to 43% off, against a mark of 35%, though about 89% had the right sign.", "doubts": ["Some of these results are doubtful; see the notes after them."], "results": {"r²SCAN": {"ballistic_conductance_along": {"[0001]": {"in_quanta_of_2e2_over_h_per_nm_of_width": 17.3, "per_area_of_the_cross_section_per_fOhm_m2": 1.1, "the_bulk's_per_fOhm_m2": 1.68, "over_the_bulk's": 0.655, "quanta_with_the_chemical_potential_shifted_by_eV": {"-0.2": 15.7, "-0.1": 16.3, "+0.1": 17.9, "+0.2": 17.7}, "percent_in_the_up_spin": 52, "conductivity_over_the_bulk's_if_all_states_had_one_lifetime": 0.367}, "[1-100]": {"in_quanta_of_2e2_over_h_per_nm_of_width": 11.9, "per_area_of_the_cross_section_per_fOhm_m2": 0.755, "the_bulk's_per_fOhm_m2": 1.41, "over_the_bulk's": 0.537, "quanta_with_the_chemical_potential_shifted_by_eV": {"-0.2": 9.81, "-0.1": 10.5, "+0.1": 12.5, "+0.2": 12.7}, "percent_in_the_up_spin": 50, "conductivity_over_the_bulk's_if_all_states_had_one_lifetime": 0.217}}, "density_of_states_at_the_chemical_potential_per_eV_and_atom_of_the_conductor": 1.08, "the_bulk's_density_of_states": 0.771, "work_function_eV": 4.32, "excess_energy_eV_per_atom": 0.494, "excess_energy_per_nominal_surface_J_m2": 3.56, "moments_in_the_atoms'_spheres_muB": {"least": -0.02, "most": 0.98, "sum": 3.84}}, "PBEsol": {"lengths_scaled_by": 0.9942, "ballistic_conductance_along": {"[0001]": {"in_quanta_of_2e2_over_h_per_nm_of_width": 17.7, "per_area_of_the_cross_section_per_fOhm_m2": 1.13, "the_bulk's_per_fOhm_m2": 1.69, "over_the_bulk's": 0.668, "quanta_with_the_chemical_potential_shifted_by_eV": {"-0.2": 18.9, "-0.1": 17.9, "+0.1": 18.9, "+0.2": 19.7}, "conductivity_over_the_bulk's_if_all_states_had_one_lifetime": 0.342}, "[1-100]": {"in_quanta_of_2e2_over_h_per_nm_of_width": 11.9, "per_area_of_the_cross_section_per_fOhm_m2": 0.761, "the_bulk's_per_fOhm_m2": 1.42, "over_the_bulk's": 0.537, "quanta_with_the_chemical_potential_shifted_by_eV": {"-0.2": 11.3, "-0.1": 12.7, "+0.1": 12.0, "+0.2": 13.5}, "conductivity_over_the_bulk's_if_all_states_had_one_lifetime": 0.209}}, "density_of_states_at_the_chemical_potential_per_eV_and_atom_of_the_conductor": 1.12, "the_bulk's_density_of_states": 0.777, "work_function_eV": 4.52, "excess_energy_eV_per_atom": 0.532, "excess_energy_per_nominal_surface_J_m2": 3.88, "moments_in_the_atoms'_spheres_muB": "none"}, "RPBE": {"lengths_scaled_by": 1.0099, "ballistic_conductance_along": {"[0001]": {"in_quanta_of_2e2_over_h_per_nm_of_width": 16.4, "per_area_of_the_cross_section_per_fOhm_m2": 1.03, "the_bulk's_per_fOhm_m2": 1.65, "over_the_bulk's": 0.626, "quanta_with_the_chemical_potential_shifted_by_eV": {"-0.2": 18.3, "-0.1": 16.9, "+0.1": 18.5, "+0.2": 19.9}, "percent_in_the_up_spin": 53, "conductivity_over_the_bulk's_if_all_states_had_one_lifetime": 0.349}, "[1-100]": {"in_quanta_of_2e2_over_h_per_nm_of_width": 11.9, "per_area_of_the_cross_section_per_fOhm_m2": 0.749, "the_bulk's_per_fOhm_m2": 1.38, "over_the_bulk's": 0.542, "quanta_with_the_chemical_potential_shifted_by_eV": {"-0.2": 10.8, "-0.1": 11.2, "+0.1": 12.6, "+0.2": 13.8}, "percent_in_the_up_spin": 50, "conductivity_over_the_bulk's_if_all_states_had_one_lifetime": 0.222}}, "density_of_states_at_the_chemical_potential_per_eV_and_atom_of_the_conductor": 1.14, "the_bulk's_density_of_states": 0.845, "work_function_eV": 4.21, "excess_energy_eV_per_atom": 0.442, "excess_energy_per_nominal_surface_J_m2": 3.12, "moments_in_the_atoms'_spheres_muB": {"least": -0.01, "most": 0.44, "sum": 1.66}}, "PBEsol+SOC": {"lengths_scaled_by": 0.9942, "ballistic_conductance_along": {"[0001]": {"in_quanta_of_2e2_over_h_per_nm_of_width": 16.0, "per_area_of_the_cross_section_per_fOhm_m2": 1.02, "the_bulk's_per_fOhm_m2": 1.66, "over_the_bulk's": 0.617, "quanta_with_the_chemical_potential_shifted_by_eV": {"-0.2": 17.2, "-0.1": 15.8, "+0.1": 17.2, "+0.2": 17.6}, "conductivity_over_the_bulk's_if_all_states_had_one_lifetime": 0.294}, "[1-100]": {"in_quanta_of_2e2_over_h_per_nm_of_width": 11.0, "per_area_of_the_cross_section_per_fOhm_m2": 0.703, "the_bulk's_per_fOhm_m2": 1.41, "over_the_bulk's": 0.499, "quanta_with_the_chemical_potential_shifted_by_eV": {"-0.2": 9.76, "-0.1": 11.4, "+0.1": 11.0, "+0.2": 11.8}, "conductivity_over_the_bulk's_if_all_states_had_one_lifetime": 0.184}}, "density_of_states_at_the_chemical_potential_per_eV_and_atom_of_the_conductor": 1.14, "the_bulk's_density_of_states": 0.78}}, "agreement_on_the_conductance_per_area": {"[0001]": {"range_across_methods_as_percent_of_their_mean": 10, "it_is": "below the bulk's in every method"}, "[1-100]": {"range_across_methods_as_percent_of_their_mean": 8, "it_is": "below the bulk's in every method"}}, "inside_the_film": {"about": "In r²SCAN. The shares of the conductance along [0001] weigh each state by its projections on the atoms' spheres, which favour d orbitals.", "layers": 9, "spacings_of_the_top_layers_in_the_bulk_and_here_A": [[1.354, 1.254], [1.354, 1.344], [1.354, 1.374]], "percent_of_the_conductance_by_layer_from_the_top": [["Ru2", 13.5], ["Ru2", 11.2], ["Ru2", 10.0], ["Ru2", 10.0], ["Ru2", 10.4], ["Ru2", 10.0], ["Ru2", 10.0], ["Ru2", 11.2], ["Ru2", 13.5]]}, "structure_in_r²SCAN": {"repeat_A": [[4.2646, 0.0, 0.0], [0.0, 4.6915, 0.0]], "currents'_directions": {"[0001]": [1.0, 0.0, 0.0], "[1-100]": [0.0, 1.0, 0.0]}, "atoms_A": [["Ru", 3.198, 0.77, 7.578], ["Ru", 1.066, -0.77, 7.578], ["Ru", 3.198, 3.092, 8.832], ["Ru", 1.066, 1.599, 8.832], ["Ru", 3.198, 0.781, 10.176], ["Ru", 1.066, -0.781, 10.176], ["Ru", 3.198, 3.127, 11.55], ["Ru", 1.066, 1.565, 11.55], ["Ru", 3.198, 0.782, 12.9], ["Ru", 1.066, -0.782, 12.9], ["Ru", 3.198, 3.127, 14.25], ["Ru", 1.066, 1.565, 14.25], ["Ru", 3.198, 0.781, 15.624], ["Ru", 1.066, -0.781, 15.624], ["Ru", 3.198, 3.092, 16.968], ["Ru", 1.066, 1.599, 16.968], ["Ru", 3.198, 0.77, 18.222], ["Ru", 1.066, -0.77, 18.222]], "their_moments_muB": [1.01, 1.01, 0.01, 0.01, 0.0, 0.0, -0.01, -0.01, -0.02, -0.02, -0.01, -0.01, 0.0, 0.0, 0.01, 0.01, 1.01, 1.01]}, "notes_on_the_results": {"doubts": ["It has moments in r²SCAN, unlike the bulk in these runs. r²SCAN tends to overestimate a metal's moments, so they may be too large or spurious.", "The methods differ by over half on the largest moment, which is part of their spread."]}, "run_times": ["r²SCAN relaxation of a bulk crystal, in VASP, 2 runs (2 atoms): 24 to 67 s each on 16 vCPUs (AMD EPYC).", "r²SCAN bands of a bulk crystal, in VASP (2 atoms): 178 s on 16 vCPUs (AMD EPYC).", "PBEsol relaxation of a bulk crystal, in VASP, 2 runs (2 atoms): 9 to 29 s each on 16 vCPUs (AMD EPYC).", "PBEsol bands of a bulk crystal, in VASP (2 atoms): 74 s on 16 vCPUs (AMD EPYC).", "RPBE relaxation of a bulk crystal, in VASP, 2 runs (2 atoms): 18 to 44 s each on 16 vCPUs (AMD EPYC, Intel Xeon).", "RPBE bands of a bulk crystal, in VASP (2 atoms): 67 s on 16 vCPUs (AMD EPYC).", "PBEsol bands with spin–orbit coupling of a bulk crystal, in VASP (2 atoms): 340 s on 16 vCPUs (AMD EPYC).", "PBEsol relaxation of a film, in VASP, 2 runs (18 atoms): 634 to 775 s each on 16 vCPUs (AMD EPYC).", "r²SCAN relaxation of a film, in VASP, 2 runs (18 atoms): 1,654 to 2,214 s each on 16 vCPUs (AMD EPYC, Intel Xeon).", "r²SCAN single point of a film, in VASP, 3 runs (18 atoms): 1,258 to 2,210 s each on 16 vCPUs (AMD EPYC, Intel Xeon).", "r²SCAN bands of a film, in VASP (18 atoms): 11,469 s on 16 vCPUs (Intel Xeon).", "r²SCAN single point of a bulk crystal, in VASP (2 atoms): 169 s on 16 vCPUs (AMD EPYC).", "PBEsol bands of a film, in VASP (18 atoms): 3,992 s on 16 vCPUs (Intel Xeon).", "PBEsol single point of a film, in VASP (18 atoms): 1,245 s on 16 vCPUs (Intel Xeon).", "PBEsol single point of a bulk crystal, in VASP (2 atoms): 39 s on 16 vCPUs (Intel Xeon).", "RPBE bands of a film, in VASP (18 atoms): 3,990 s on 16 vCPUs (Intel Xeon).", "RPBE single point of a film, in VASP (18 atoms): 987 s on 16 vCPUs (Intel Xeon).", "RPBE single point of a bulk crystal, in VASP (2 atoms): 88 s on 16 vCPUs (AMD EPYC).", "PBEsol bands with spin–orbit coupling of a film, in VASP (18 atoms): 4,968 s on 16 vCPUs (AMD EPYC)."]}